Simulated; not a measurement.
{"formula": "Ca2CdSb2", "space_group": "Pnma", "property": "relaxed structure and formation energy", "method": {"name": "r²SCAN+rVV10", "program": "dft", "known_error": "On compounds with a large volume per atom in our tests, it missed measured formation enthalpies by 0.06 eV per atom and volumes by 1.7% on average. Its competing phases and elements may have used any of our builds. Put on one zero, their energies agreed within 0.13 meV per atom in nine of ten, but about one magnetic run in fifty ended in another state."}, "notes": ["A learned potential took the relaxation's first steps, and DFT finished it. No distortion of lower symmetry was looked for, except any that an order of spins or orbitals brings, so the crystal may be unstable against one.", "The values with spin–orbit coupling rest on a further run, with no atom moved. All the others leave it out.", "The hull is built from a list of measured and predicted phases of these elements, in the same method. Most of those were relaxed by a learned potential and then loosely by DFT, which in a few left the potential's cell as it was.", "A label such as Ca1 counts that element's sites, in the structure's order.", "The formation energy is relative to fcc Ca, hcp Cd and rhombohedral Sb.", "Without spin–orbit coupling, a narrow gap in r²SCAN+rVV10 of a compound of Sb, Te, Hg or Tl can be too wide as well as too narrow.", "With spin–orbit coupling a gap in r²SCAN+rVV10 is usually too narrow, so it needn't be nearer the real one than the gap without."], "caution": "Some of these results are doubtful; see the notes after them.", "structure": {"cell": {"a": 7.263, "b": 4.609, "c": 17.493}, "sites": [["Ca", "4c", 0.0365, 0.25, 0.2273], ["Ca", "4c", 0.2242, 0.25, 0.4466], ["Cd", "4c", 0.1359, 0.25, 0.6513], ["Sb", "4c", 0.2455, 0.25, 0.071], ["Sb", "4c", 0.2436, 0.25, 0.8166]], "relaxed_in": "r²SCAN+rVV10", "before_relaxation": {"source": "a measured one from the Crystallography Open Database", "space_group": "Pnma", "cell": {"a": 7.254, "b": 4.603, "c": 17.521}, "sites": [["Ca", "4c", 0.0347, 0.25, 0.2277], ["Ca", "4c", 0.2303, 0.25, 0.4468], ["Cd", "4c", 0.1375, 0.25, 0.6508], ["Sb", "4c", 0.2442, 0.25, 0.0714], ["Sb", "4c", 0.2459, 0.25, 0.8163]]}}, "values": {"formation_energy_eV_per_atom": -0.96, "energy_above_hull_meV_per_atom": 0, "cohesive_energy_eV_per_atom": 3.23, "band_gap_eV": 0.59, "gap_is_direct": true, "least_direct_gap_eV": 0.59, "density_g_per_cm3": 4.95, "volume_Å3_per_atom": 29.28, "magnetic_order": "none", "formation_energy_with_spin_orbit_eV_per_atom": -0.96, "band_gap_with_spin_orbit_eV": 0.45, "least_direct_gap_with_spin_orbit_eV": 0.45, "dimensions_of_bonding": 3, "is_polar": false, "nearest_neighbours_Å": {"Cd–Sb": 2.83, "Ca–Sb": 3.13}, "neighbours": {"Ca1": "5 Sb (1 at 3.13, 2 at 3.17 and 2 at 3.21 Å), 4 Cd (2 at 3.37 and 2 at 3.57 Å) and 3 Ca (2 at 3.72 and 1 at 3.79 Å)", "Ca2": "6 Sb at 3.18 to 3.80 Å, 1 Cd at 3.64 Å and 1 Ca at 3.79 Å", "Cd": "4 Sb (2 at 2.83, 1 at 2.90 and 1 at 3.00 Å) and 5 Ca (2 at 3.37, 2 at 3.57 and 1 at 3.64 Å)", "Sb1": "2 Cd at 2.83 Å (109° apart) and 5 Ca at 3.13 to 3.80 Å [1 more Ca at 4.11 Å]", "Sb2": "2 Cd at 2.90 and 3.00 Å and 6 Ca (2 at 3.17, 2 at 3.21 and 2 at 3.25 Å)"}, "lowest_mixture_of_other_formulas": [{"formula": "Ca11CdSb9", "space_group": "Iba2", "share_of_atoms": 0.646, "formation_energy_eV_per_atom": -1.154, "structure_is_by_analogy": true}, {"formula": "CaCd2Sb2", "space_group": "P-3m1", "share_of_atoms": 0.308, "formation_energy_eV_per_atom": -0.578, "structure_is_from": "the Materials Project"}, {"formula": "Cd", "share_of_atoms": 0.046}], "energy_above_that_mixture_meV_per_atom": -36}, "measured": ["Measured at 120 K: a = 7.254 Å, b = 4.603 Å and c = 17.521 Å (Xia and Bobev, Journal of the American Chemical Society, 2007; COD 4109271). The relaxed volume is 0.1% larger. In the measured cell, the relaxed fractional coordinates put every atom within 0.05 Å of its measured place.", "Measured: volume 29.25 Å³/atom (120 K, diffraction)."], "notes_on_the_results": {"notes": ["With a gap as narrow as this crystal's, r²SCAN+rVV10 can put the wrong valley lowest, as it does in Ge.", "Another structure of this formula, one built by analogy with a form of Ca₂CdAs₂, in space group Cmc2_1, lies 1 meV per atom above the crystal, which counts as a tie, and has nearly the same volume.", "The relaxed crystal is itself among the listed phases, one from the Materials Project, and the Materials Project or the COD lists a sample in its space group.", "No moments survive from a start with parallel spins.", "The band gap is direct, at Γ.", "Its band edges weren't searched for again with spin–orbit coupling, so its gap with that may be too wide."]}, "run_times": {"relaxation_and_ground_state": ["r²SCAN+rVV10 single point, 4 runs (20 atoms): from 18 s (24 k-points) to 2.0 min (96 k-points) on 4 vCPUs, summing to 3.8 min.", "r²SCAN+rVV10 relaxation (20 atoms, 30 k-points, 6 steps): 42 s on 4 vCPUs (Intel Xeon 6975P-C).", "r²SCAN+rVV10 single point with band energies, 2 runs (20 atoms, 48 k-points): 12 s (bands at 4 k-points) and 26 s (bands at 53 k-points) on 16 vCPUs (AMD EPYC).", "r²SCAN+rVV10+SOC single point with band energies (20 atoms, 24 k-points, bands at 11 k-points): 26 s on 16 vCPUs (AMD EPYC).", "Together these used 35 vCPU-minutes."]}}